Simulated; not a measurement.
{"formula": "Na2CeGeSe4", "space_group": "P2/m", "property": "band gap", "method": {"name": "HSE06, without phonons or spin–orbit coupling, but for the values that name the coupling", "program": "dft", "known_error": "In our three tests on gaps that end in an empty f level, HSE06 without spin–orbit coupling lay 0 to 1.1 eV above the measured optical gap."}, "notes": ["The change that spin–orbit coupling makes to the gap is from HSE06 made self-consistent with it.", "Coordinates of k are in the reciprocal axes of the conventional cell.", "The remaining notes are on the crystal's structure and ground state.", "r²SCAN leaves the 4f electron of trivalent Ce at the Fermi level, which can make an insulator a metal. A partly filled 4f shell has several states in r²SCAN, and a calculation can end in one that is up to 0.1 eV per atom above the lowest."], "caution": "The crystal's structure or ground state is in some doubt; see the notes after the results.", "values": {"band_gap_eV": 1.02, "gap_type": "indirect, but nearly direct", "valence_top_at": "zone-boundary point k = (0, 0.5, 0)", "conduction_bottom_at": "zone-boundary point k = (0.5, 0.5, 0)", "least_direct_gap_eV": 1.04, "least_direct_gap_at": "zone-boundary point k = (0, 0.5, 0)", "band_gap_with_spin_orbit_eV": 0.91, "least_direct_gap_with_spin_orbit_eV": 0.93}, "structure": {"cell": {"a": 7.152, "b": 4.144, "c": 7.137, "beta": 108.96}, "sites": [["Na", "1a", 0, 0, 0], ["Na", "1e", 0.5, 0.5, 0], ["Ce", "1f", 0, 0.5, 0.5], ["Ge", "1g", 0.5, 0, 0.5], ["Se", "2m", 0.2477, 0, 0.7309], ["Se", "2n", 0.257, 0.5, 0.2741]], "relaxed_in": "r²SCAN+rVV10", "starting_structure": "a calculated one from the Alexandria database"}, "ground_state": {"method": "r²SCAN+rVV10", "program": "dft", "energy_above_hull_meV_per_atom": 81, "band_gap_eV": 0.43, "magnetic_order": "none"}, "notes_on_the_results": {"notes": ["The remaining notes are on the crystal's structure and ground state.", "Its Ce comes out tetravalent, with no moment, which is doubtful in a compound without N, O, F or Cl: in our tests Ce was trivalent in all 30 such compounds that had a gap and a measured structure, though most of their formulas ask for that. So the real crystal, if it exists, may have moments on Ce, and then a narrower gap or none, whatever the method's usual error."]}, "run_times": {"this_property": ["HSE06 single point with band energies, 2 runs (8 atoms, bands at 7 k-points): 90 s (48 k-points) and 3.8 min (80 k-points) on 16 vCPUs (Intel Xeon).", "r²SCAN+SOC single point with band energies (8 atoms, 54 k-points, with a search for the band edges over many further k-points): 18 s on 16 vCPUs (Intel Xeon).", "HSE06+SOC single point with band energies, 2 runs (8 atoms, 48 k-points, bands at 1 k-point): 8.4 to 9.0 min each on 16 vCPUs (Intel Xeon).", "r²SCAN single point, 2 runs (8 atoms): 12 s (54 k-points) and 33 s (210 k-points) on 4 vCPUs (Intel Xeon).", "r²SCAN single point with band energies (8 atoms, 120 k-points, bands at 211 k-points): 15 s on 16 vCPUs (Intel Xeon).", "r²SCAN single point with band energies (8 atoms, 120 k-points, bands at 66 k-points): 41 s on 4 vCPUs (Intel Xeon).", "Together these used 6.3 vCPU-hours."]}}